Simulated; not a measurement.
{"formula": "K2TiO3", "space_group": "Cmcm", "property": "Bader charges", "method": {"name": "r²SCAN, with Bader's analysis of the density", "program": "our DFT code", "known_error": "In our tests on over 100 crystals, our DFT code's and VASP's mean charges of an element differed by 0.01 e in the median, and by about 0.3 e at most, in perchlorates, where our DFT code's match a calculation with all the electrons."}, "notes": ["Sites are numbered by element in the order of the structure's list, and are given only where an element's atoms differ by 0.05 e or more.", "A Bader charge is not an oxidation state: in a salt it's usually smaller, and in an alloy it also counts how the atoms share the space.", "Our own script averages the atoms' charges, and gives any maximum of the density on a bond between two like atoms of a non-metal or metalloid to those atoms.", "The remaining notes are on the crystal's structure and ground state.", "In a wide-gap oxide of Ti, V, Nb, Ta, Mo or W, the gap in r²SCAN is typically 0 to 15% below the measured edge of absorption, by our tests."], "structure": {"cell": {"a": 10.029, "b": 6.955, "c": 5.446}, "sites": [["K", "8g", 0.1624, 0.1482, 0.25], ["Ti", "4c", 0, 0.5852, 0.25], ["O", "4c", 0, 0.8379, 0.25], ["O", "8e", 0.3737, 0, 0]], "relaxed_in": "r²SCAN", "starting_structure": "a calculated one from the Materials Project"}, "values": {"mean_charges_e": {"K": 0.84, "Ti": 2.21, "O": -1.3}, "charges_of_unlike_sites_e": {"O1": -1.26, "O2": -1.32}, "mean_basin_volumes_Å3": {"K": 18.9, "Ti": 7.7, "O": 16.5}}, "ground_state": {"method": "r²SCAN", "program": "our DFT code", "energy_above_hull_meV_per_atom": 0, "magnetic_order": "none"}, "run_times": {"this_property": ["Our DFT code, r²SCAN single point with Bader charges (12 atoms, 192 k-points): 16 s on 4 vCPUs (AMD EPYC)."]}}